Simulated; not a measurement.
{"formula": "SnO2", "space_group": "P4_2/mnm", "property": "point defect", "of": {"defect": "Cd on Sn's site"}, "method": {"name": "HSE06 supercell at one k-point, with the atoms relaxed from where r²SCAN left them after a search in PBEsol, and corrected for its size, with r²SCAN's changes of energy in a larger supercell of 144 atoms", "program": "VASP 6.6.1, with our DFT code for the band gap and the permittivities, and pydefect 0.10.1 for the correction", "known_error": "This sort of defect wasn't checked systematically, but donors' levels deeper than 0.1 eV were 0.3 eV from measured ones on average, and anion vacancies' 0.5 eV; those tests had no larger supercell and no relaxation in the hybrid. This method failed a later check on impurities of many sorts, though it would have passed without the cases in Ge. It missed 11 of 52 measured levels, and we allowed at most a fifth. With each missed one put at a band edge, it was off by 17% of the gap on average, and a guess of mid-gap by 24%. That leaves out 54 more, which it hadn't settled or hadn't been run for. Of the 33 in hosts other than Ge it missed 2, and was off by 9%, against that guess's 24%."}, "notes": ["Charges from 0 to −2 were calculated, in a supercell of 72 atoms whose images lie 9.5 Å apart. There, at one mean-value k-point, away from Γ, VASP relaxed twelve defect structures with PBEsol, and then, with r²SCAN, the best at each charge that the defect held. A relaxation stops, often at its first step in the second functional, once it is predicted to gain under 4 meV more in the first or 8 meV in the second, and that gain is counted. One that runs out of steps may have up to 50 meV left. The size correction (after Kumagai and Oba) uses a static permittivity of 9.6 to 11.9 by axis.", "Each charge's spin was chosen at a k-point that splits degenerate levels, and in PBEsol unless another came close there, so a higher one may be the true one. Only the nearest neighbours are listed, so longer bonds may be left out.", "The remaining notes are on the crystal's structure and ground state.", "The gap of an oxide of Zn, Cd, In or tetravalent Sn in r²SCAN is often half the real one."], "caution": "Some of these results are doubtful; see the notes after them.", "structure": {"cell": {"a": 4.76, "c": 3.201}, "sites": [["Sn", "2a", 0, 0, 0], ["O", "4f", 0.3059, 0.3059, 0]], "relaxed_in": "r²SCAN", "starting_structure": "a measured one from the Crystallography Open Database"}, "values": {"host_band_gap_eV": 2.84, "stable_charges": [0, -1, -2], "further_charges_may_be_stable": true, "transition_levels": [{"charges": "0/-1", "above_valence_band_eV": 0.92, "below_conduction_band_eV": 1.92}, {"charges": "-1/-2", "above_valence_band_eV": 1.31, "below_conduction_band_eV": 1.53}], "capture_of_a_carrier": {"charge_before": -1, "captures": "electron", "zero_phonon_line_eV": 1.53, "relaxation_energy_eV": 0.62, "mean_phonon_energy_meV": 69, "huang_rhys_factor": 9.0, "classical_barrier_to_nonradiative_capture_eV": 0.33, "emission_peak_if_radiative_eV": 0.9, "emission_width_at_300_K_eV": 0.52}}, "ground_state": {"method": "r²SCAN", "program": "our DFT code", "energy_above_hull_meV_per_atom": 0, "magnetic_order": "none"}, "notes_on_the_results": {"notes": ["VASP then relaxed the perfect cell and four of the defect's structures in HSE06, on the same lattice. The perfect cell's atoms hardly moved. The valence-band top is the perfect cell's highest level, moved by r²SCAN's step from its k-point to the true top, and the gap of 2.8 eV is HSE06's by our DFT code. These values leave out spin–orbit coupling, which hardly changes the ground state's gap.", "With r²SCAN, VASP also relaxed the states that are stable or nearly so in a larger supercell, of 144 atoms whose images lie 13.5 Å apart, and corrected them likewise. That changed their energies by +0.02 eV at 0, +0.03 eV at −1 and +0.09 eV at −2. HSE06 wasn't run in that cell, and its energies at those charges are given the same changes.", "As the Fermi level rises through the gap, the defect's charge goes from 0 to −1, then −2. (0/−1) lies 0.92 eV above the valence-band top and 1.92 eV below the conduction-band bottom. (−1/−2) lies 1.31 eV above the valence-band top and 1.53 eV below the conduction-band bottom. No positive state was found to be stable in the gap.", "Counting from the valence-band top, the study from r²SCAN's energies, in the same gap, has (0/−1) at 1.30 eV; (−1/−2) at 1.77 eV.", "At a charge of −2, it has 6 O at 2.19 to 2.24 Å, where Sn had 6 O at 2.06 Å. At a charge of −1, with one unpaired electron and 82% of the atoms' spin on four O and one Cd, it has 6 O at 2.15 to 2.23 Å, where Sn had 6 O at 2.06 Å. At a charge of 0, with two unpaired electrons and 84% of the atoms' spin on six O and one Cd, it has 6 O at 2.13 to 2.16 Å, where Sn had 6 O at 2.06 Å.", "The defect's own relaxation in HSE06 gained 0.00 eV at 0, 0.01 eV at −1 and 0.01 eV at −2.", "At a charge of −1 the defect can capture an electron from the conduction-band bottom, which frees 1.53 eV. The atoms then move, by 1.2 amu^½ Å in mass-weighted distance, and give 0.62 eV to phonons, so the emission peaks at 0.90 eV. Of that relaxation, 0.33 eV is the correction for the cell's size, mostly for the ions' polarisation beyond it. The motion and its forces are only those within the cell. By the forces that set off that motion, the phonons' mean energy is 69 meV, and so the Huang–Rhys factor is 9.0. That makes the band 0.49 eV wide at half its height in the cold, and 0.52 eV at 300 K. The two states' parabolas cross 0.33 eV up, which is the classical barrier to capture without light. Any error in HSE06's gap passes into these energies. Stiff modes rule the phonons' mean energy, so the Huang–Rhys factor is a lower bound. In our one test, HSE06 put the emission of C in GaN 0.6 eV too low.", "No run was made at a positive charge, since the search stops where PBEsol shows no level of the defect's own for more holes, so such a state isn't ruled out.", "HSE06 often makes so wide a gap too narrow, by a few tenths of an eV or, in the widest, by over 2 eV, so levels may lie further from one edge or both than is given, and one just inside the true gap may be missed.", "The functionals r²SCAN, HSE06 and DD-RSH-CAM agree that this defect can turn negative (an acceptor level), and that it is stable at a charge of 0, −1 and −2. A level counts here however deep it is, and needn't dope the crystal. Further charges may be stable in each. Of the levels that can be compared, (−1/−2) differs most: r²SCAN, HSE06 and DD-RSH-CAM put it 62%, 46% and 47% of the way up their gaps, and differ by 16% of the gap. These results aren't independent: each hybrid starts from r²SCAN's structures and spins and tries no other charge, and r²SCAN takes HSE06's band edges.", "Across a series of dopants on Sn's site in this crystal, r²SCAN, HSE06 and DD-RSH-CAM only partly agree on the trend of the levels that all three give as values. Among 12 dopants, 15 pairs of those levels have the same charges and lie at least 5% of the gap apart in some functional, and all three put 10 of these pairs in the same order. That leaves out any level that one of them doesn't settle, on which they may agree less. On whether a dopant can turn positive, negative, both or neither anywhere in the gap, they agree for 8 of the 12 whose stable charges all three give."]}, "run_times": {"this_property": ["Our DFT code, r²SCAN single point (6 atoms, 175 k-points): 2 s on 4 vCPUs (AMD EPYC).", "Our DFT code, HSE06 single point (6 atoms, 175 k-points): 9 s on 16 vCPUs (AMD EPYC).", "Our DFT code, r²SCAN single point with band energies (6 atoms, 250 k-points, bands at 4 k-points): 5 s on 4 vCPUs (AMD EPYC).", "Our DFT code, r²SCAN DFPT Γ-point phonons, permittivity and Born charges with their ground state (6 atoms, 192 k-points, further k-points of its own for the field's response): 4 s on one H100 GPU.", "pydefect, finite-size charge corrections, 25 runs: 2 to 6 s each on 4 vCPUs (AMD EPYC), summing to 77 s.", "Its runs, timed or not, include those on the perfect crystal, and the semilocal search for the defect's structures."]}}